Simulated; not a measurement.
{"formula": "Cs3Nb2AsSe11", "space_group": "Cc", "property": "relaxed structure and ground state", "method": {"name": "BEEF-vdW", "program": "VASP 6.6.1", "in_general": "The crystal is relaxed with density functional theory in VASP, a plane-wave PAW code, using BEEF-vdW, a nonlocal van der Waals functional that was trained on molecules, solids and surfaces, with spin. DFT starts from a learned potential's guess (PET-MAD or PET-OMat) where that lies near the starting structure, and from the starting structure too where the guess goes far. A few collinear magnetic orders are tried wherever a moment survives, and the relaxation keeps the starting symmetry unless such an order lowers it. All this is at 0 K, for perfectly ordered crystals, without zero-point energy, spin–orbit coupling or a Hubbard U. VASP gives the energies, forces and stresses, and our own optimiser moves the atoms and the cell, with the stress corrected for the finite cutoff."}, "structure": {"cell": {"a": 15.757, "b": 14.415, "c": 10.549, "beta": 96.76}, "sites": [["Cs", "4a", 0, 0.0703, 0], ["Cs", "4a", 0.1137, 0.4195, 0.7567], ["Cs", "4a", 0.2528, 0.0764, 0.6655], ["Nb", "4a", 0.1984, 0.2312, 0.2697], ["Nb", "4a", 0.3825, 0.298, 0.0872], ["As", "4a", 0.4661, 0.1658, 0.8302], ["Se", "4a", 0.0257, 0.1671, 0.6665], ["Se", "4a", 0.0955, 0.3045, 0.0853], ["Se", "4a", 0.1148, 0.3373, 0.4233], ["Se", "4a", 0.1353, 0.09, 0.3258], ["Se", "4a", 0.2104, 0.2102, 0.0223], ["Se", "4a", 0.299, 0.4516, 0.0267], ["Se", "4a", 0.3015, 0.3991, 0.2415], ["Se", "4a", 0.317, 0.2599, 0.4637], ["Se", "4a", 0.363, 0.1757, 0.2872], ["Se", "4a", 0.3962, 0.1155, 0.0172], ["Se", "4a", 0.4008, 0.3169, 0.8399]], "relaxed_in": "BEEF-vdW", "starting_structure": "a measured one from the Crystallography Open Database", "before_relaxation": {"space_group": "Cc", "cell": {"a": 15.254, "b": 13.748, "c": 10.187, "beta": 98.37}, "sites": [["Cs", "4a", 0, 0.0683, 0], ["Cs", "4a", 0.1088, 0.4239, 0.7581], ["Cs", "4a", 0.2521, 0.0761, 0.6726], ["Nb", "4a", 0.1986, 0.2302, 0.2736], ["Nb", "4a", 0.3805, 0.2973, 0.0875], ["As", "4a", 0.4662, 0.1649, 0.8272], ["Se", "4a", 0.0277, 0.1669, 0.6697], ["Se", "4a", 0.0895, 0.3078, 0.084], ["Se", "4a", 0.1156, 0.336, 0.4323], ["Se", "4a", 0.1316, 0.0873, 0.3293], ["Se", "4a", 0.2045, 0.2109, 0.0186], ["Se", "4a", 0.2949, 0.4583, 0.0279], ["Se", "4a", 0.3017, 0.4036, 0.2461], ["Se", "4a", 0.3247, 0.2558, 0.4738], ["Se", "4a", 0.3655, 0.17, 0.2918], ["Se", "4a", 0.3957, 0.1104, 0.0126], ["Se", "4a", 0.3973, 0.3198, 0.8341]]}}, "values": {"volume_Å3_per_atom": 34.99, "density_g_per_cm3": 4.27, "formation_energy_eV_per_atom": -0.783, "band_gap_eV": 1.22, "least_direct_gap_eV": 1.3, "magnetic_order": "none"}, "measured": ["Measured at an unlisted temperature: a = 15.254 Å, b = 13.748 Å, c = 10.187 Å and β = 98.37° (Do and Kanatzidis, Journal of Alloys and Compounds 381, 41, 2004; COD 1536475). The relaxed volume is 12.6% larger. In the measured cell, the relaxed fractional coordinates put every atom within 0.16 Å of its measured place."], "notes_on_the_results": {"notes": ["Relaxed Cs₃Nb₂AsSe₁₁: space group Cc, 34 atoms in the primitive cell, 34.99 Å³ per atom, 4.27 g/cm³", "Neighbours: Cs1 has 11 Se at 3.64 to 4.39 Å [1 more Se at 4.69 Å]. Cs2 has 11 Se at 3.71 to 4.42 Å and 1 As at 4.36 Å [1 more Se at 4.74 Å]. Cs3 has 10 Se at 3.57 to 4.45 Å and 1 As at 3.82 Å [1 more Se at 4.76 Å]. Nb1 has 7 Se at 2.37 to 2.95 Å [distorted NbSe₇ pentagonal bipyramid]. Nb2 has 7 Se at 2.37 to 3.00 Å [distorted NbSe₇ pentagonal bipyramid]. As has 3 Se (1 at 2.42, 1 at 2.43 and 1 at 2.48 Å) and 2 Cs at 3.82 and 4.36 Å. Se1 and Se4 have 1 Nb at 2.37 Å and 4 Cs at 3.57 to 3.97 Å. Se2 and Se6 have 1 Se at 2.39 to 2.42 Å, 1 Nb at 2.61 to 2.62 Å (Se–Se–Nb 63 to 64°) and 3 Cs (2 at 3.64 to 3.88 and 1 at 4.37 to 4.42 Å). Se3 has 1 As at 2.43 Å, 1 Nb at 2.68 Å (As–Se–Nb 105°) and 2 Cs at 3.71 and 3.92 Å. Se5 has 1 Se at 2.42 Å, 2 Nb at 2.66 and 3.00 Å and 4 Cs at 3.86 to 4.42 Å. Se7 has 1 Se at 2.39 Å, 2 Nb at 2.63 and 2.95 Å and 2 Cs at 3.93 and 3.97 Å. Se8 has 1 Se at 2.40 Å, 1 Nb at 2.64 Å (Se–Se–Nb 65°) and 2 Cs at 3.61 and 3.77 Å. Se9 has 1 Se at 2.40 Å, 2 Nb at 2.70 and 2.79 Å and 2 Cs at 4.16 and 4.23 Å. Se10 and Se11 have 1 As at 2.42 to 2.48 Å, 1 Nb at 2.67 to 2.75 Å (As–Se–Nb 89 to 93°) and 3 Cs at 4.01 to 4.45 Å. The shortest Nb–Nb distance is 3.79 Å.", "Formation energy: −0.783 eV per atom, from bcc Cs (space group Im-3m), bcc Nb (space group Im-3m), grey As (space group R-3m) and trigonal Se (space group P3_121).", "Magnetism: no moments survive from a start with parallel spins.", "Band gap (BEEF-vdW): 1.22 eV, indirect, from Γ to a point near k = (0.98, 0, −0.45). The least direct gap is 1.30 eV, at a point near k = (0.83, 0, −0.5). Here k is in the reciprocal axes of the conventional cell."]}, "run_times": {"this_calculation": ["The learned potential PET-MAD, first guess at the structure, which DFT may not use (34 atoms): 17 s on 4 vCPUs (AMD EPYC).", "VASP, BEEF-vdW single point, 2 runs (34 atoms): 3.2 min (4 k-points, spin-polarised, light settings) and 9.4 min (24 k-points) on 32 vCPUs (Intel Xeon).", "The learned potential PET-OMat, finite-difference Hessian to precondition DFT's relaxation (34 atoms): 18 s on 4 vCPUs (AMD EPYC).", "VASP, BEEF-vdW relaxation (34 atoms, 4 k-points, 5 steps): 13 min on 32 vCPUs (AMD EPYC).", "VASP, BEEF-vdW single point with band energies (34 atoms, 12 k-points, bands at 96 k-points): 30 min on 32 vCPUs (AMD EPYC).", "Together these used 30 vCPU-hours."]}}